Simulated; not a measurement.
{"formula": "Sr7Zr(BO3)6", "space_group": "R-3", "property": "doping limits", "method": {"name": "r²SCAN supercells of the charged native defects, at one k-point, corrected for their size, and set against HSE06's band edges", "program": "VASP 6.6.1, with our DFT code for the band edges and the permittivity, and pydefect 0.10.1 for the correction", "known_error": "Where two crystals' limits differed by 0.75 eV or more, the one with the lower value had reached the higher measured carrier density in 26 of 26 p-type pairs, mostly against three oxides, and 36 of 47 n-type ones, and in wide gaps the limits can be too hopeful by 0.7 eV or more."}, "notes": ["The limits are from vacancies of Sr, Zr, B and O; the vacancy of a whole BO₃ ion; interstitial Sr, Zr, B and O; the antisites O on Sr, O on Zr, O on B, Sr on O, Zr on O, Zr on Sr, Zr on B, B on O, Sr on Zr and B on Zr. Net charges are in brackets, with any spin. With its electrons paired, each is taken at its usual charges, or, if it has none, at growing charges of both signs, up to one that is too great for it, and beyond 4 only as far as its ions' full charges lead. Unpaired electrons are tried where one of those states has a level for them. A listed state needn't be the defect's stable one anywhere in the gap, and at a high charge may include carriers that the host traps beside it. No molecular ion was calculated as an interstitial. The supercell has 64 atoms, and its images lie 9.6 Å apart. There, at one mean-value k-point, away from Γ, VASP relaxed 153 defect structures with PBEsol, and then, with r²SCAN, each defect's best at each charge that it held. A relaxation stops, often at its first step in the second functional, once it is predicted to gain under 4 meV more in the first or 8 meV in the second, and that gain is counted. One that runs out of steps may have up to 50 meV left. The size correction (after Kumagai and Oba) uses a static permittivity of 10.5 to 11.0 by axis.", "A limit is the Fermi level at which the first of these native defects costs nothing, and says nothing of whether a dopant dissolves or is shallow.", "Aligned by the mean electrostatic potential, HSE06's valence-band top lies 0.83 eV below r²SCAN's, and its conduction-band bottom 0.36 eV above r²SCAN's, whose gap is 4.67 eV with the supercell's settings. HSE06 can make a gap this wide too narrow, and both limits too hopeful. In our tests the limits were up to 0.7 eV too hopeful in main-group oxides and nitrides, and the gaps fell shortest in salts, while those of titanates and a tantalate were about right. The chemical potentials are bounded by the crystal's competing phases, calculated in our DFT code with r²SCAN at 0 K, and by O₂ at 1000 K and 1 bar, with free energies from CODATA and the NIST-JANAF tables. Any lower form of its own formula is ignored.", "The remaining notes are on the crystal's structure and ground state.", "The gap in r²SCAN is typically 20 to 30% too narrow, by our tests."], "structure": {"cell": {"a": 12.511, "c": 9.448}, "sites": [["Sr", "3a", 0, 0, 0], ["Sr", "18f", 0.0415, 0.4618, 0.3177], ["Zr", "3b", 0, 0, 0.5], ["B", "18f", 0.055, 0.1997, 0.2426], ["O", "18f", 0.0093, 0.7441, 0.7973], ["O", "18f", 0.0423, 0.1575, 0.3837], ["O", "18f", 0.0501, 0.8678, 0.1564]], "relaxed_in": "r²SCAN", "starting_structure": "a calculated one from the Materials Cloud three-dimensional crystals database, as copied in the data set Massive Atomic Diversity"}, "values": {"host_band_gap_eV": 5.86, "p_type_limit_above_valence_band_eV": 1.76, "n_type_limit_below_conduction_band_eV": 1.16, "growth_for_these_limits": "the best for each doping"}, "ground_state": {"method": "r²SCAN", "program": "our DFT code", "energy_above_hull_meV_per_atom": 0, "magnetic_order": "none"}, "notes_on_the_results": {"notes": ["p-type limit: 1.76 eV, counted from the valence-band top into the gap. With the Fermi level there, Zr on Sr (2+) costs nothing. This is in the growth that favours p-type doping most, with chemical potentials, counted from the elements at 0 K, of −5.73 eV for Sr, −9.14 eV for Zr, −5.14 eV for B and −1.10 eV for O, in equilibrium with O₂ gas at 1000 K and 1 bar, solid Sr₃(BO₃)₂ from the Materials Project and solid SrB₂O₄ from the Materials Project.", "In that growth, with the Fermi level at the valence-band top, the formation energies, in the order in which the donors would pin it, are −3.53 eV for Zr on Sr (2+), −1.71 eV for interstitial B (3+), −1.14 eV for the O vacancy (2+), −1.55 eV for the BO₃ vacancy (3+), −0.43 eV for B on O (5+), 1.50 eV for B on O (4+, spin 1/2), 1.76 eV for interstitial Zr (4+), 1.26 eV for the BO₃ vacancy (2+, spin 1/2), 2.61 eV for B on O (3+), 2.76 eV for Sr on O (3+, spin 1/2), 3.50 eV for interstitial Zr (3+, spin 1/2), 2.36 eV for interstitial B (2+, spin 1/2), 1.46 eV for Zr on Sr (+, spin 1/2), 1.95 eV for the O vacancy (+, spin 1/2), 5.66 eV for Sr on O (2+), 6.75 eV for B on O (2+, spin 1/2), 4.02 eV for O on B (+), 10.13 eV for Zr on O (2+), 9.69 eV for B on O (+) and 14.70 eV for Zr on O (+, spin 1/2). For interstitial Sr (2+), a lower form of interstitial Zr (4+), O on Sr (2+), a lower form of Sr on O (2+), Sr on O (4+), Zr on O (4+), Zr on O (6+), Zr on O (3+), Zr on B (+) and a lower form of B on O (5+) there is only a rough estimate from PBEsol, by which each would pin the Fermi level later. Zr on Sr (2+) has 6 O at 2.12 Å, where Sr had 6 O at 2.52 Å.", "n-type limit: 1.16 eV, counted from the conduction-band bottom into the gap. With the Fermi level there, Sr on Zr (2−) costs nothing. This is in the growth that favours n-type doping most, with chemical potentials, counted from the elements at 0 K, of −2.46 eV for Sr, −2.54 eV for Zr, −0.33 eV for B and −4.35 eV for O, in equilibrium with solid SrZr(BO₃)₂ from OQMD, solid ZrB₂ from the Materials Project and solid Sr₂Zr₇O₁₆ from the Materials Project. The limit depends on how stable solid SrZr(BO₃)₂ really is, for which only a predicted structure was used.", "In that growth, with the Fermi level at the conduction-band bottom, the formation energies, in the order in which the acceptors would pin it, are −2.32 eV for Sr on Zr (2−), −3.88 eV for the Zr vacancy (4−), −1.67 eV for the Sr vacancy (2−), −0.96 eV for interstitial O (2−), −1.66 eV for O on Sr (4−), −0.72 eV for the B vacancy (3−), −0.45 eV for the Zr vacancy (3−, spin 1/2), 0.95 eV for O on Sr (3−, spin 1/2), 1.40 eV for O on Zr (4−), 1.11 eV for B on O (3−), 0.56 eV for B on Zr (−), 1.77 eV for B on O (2−, spin 1/2), 2.10 eV for the B vacancy (2−, spin 1/2), 3.47 eV for O on B (3−), 4.71 eV for O on Zr (3−, spin 1/2), 3.86 eV for O on Sr (2−), 2.18 eV for interstitial O (−, spin 1/2), 2.74 eV for the Sr vacancy (−, spin 1/2), 2.75 eV for Sr on Zr (−, spin 1/2), 5.91 eV for O on B (2−, spin 1/2), 3.24 eV for B on O (−), 8.34 eV for Zr on O (2−), 9.33 eV for O on Zr (2−, spin 1), 8.67 eV for Zr on O (−, spin 1/2), 8.99 eV for O on B (−), 9.15 eV for O on Sr (−, spin 1/2) and 14.39 eV for O on Zr (−, spin 3/2). For a lower form of interstitial O (2−), O on Zr (6−), O on B (5−) and Sr on O (2−) there is only a rough estimate from PBEsol, by which each would pin the Fermi level later. Sr on Zr (2−) has 6 O at 2.43 Å, where Zr had 6 O at 2.08 Å.", "The BO₃ vacancy (4+), O on Sr (4+), O on Sr (3+), O on Zr (2+), O on Zr (+), O on B (3+) and O on B (2+) are left out, since each doesn't hold that charge here, and takes electrons from the valence band or from distant atoms. Sr on O (4−), Sr on O (−), Sr on O (3−), Zr on O (4−) and Zr on O (3−) are left out, since each doesn't hold that charge here, and gives electrons to the conduction band or to distant atoms. Whether a defect holds a charge was tested only in PBEsol or r²SCAN, so a state that is left out might be held with the Fermi level between r²SCAN's band edge and HSE06's. One of the runs for each of B on O (5+) and O on Sr (4−) gave no usable energy, so a cheaper form may have been missed. A hole or an electron in a wide orbital that is made of a band's own states is taken to move with that band's edge from r²SCAN to HSE06. The formation energies above include that change, which is 0.83 eV for O on Sr (−, spin 1/2), 0.83 eV for O on Zr (2−, spin 1), 1.67 eV for O on Zr (−, spin 3/2) and 0.83 eV for Sr on Zr (−, spin 1/2)."]}, "run_times": {"this_property": ["Our DFT code, r²SCAN single point (32 atoms, 3×3×3 k-mesh): 14 s on 4 vCPUs (AMD EPYC).", "Our DFT code, HSE06 single point with band energies (32 atoms, 3×3×3 k-mesh, bands at 1 k-point): 97 s on 16 vCPUs (AMD EPYC).", "Our DFT code, r²SCAN single point with band energies (32 atoms, 54 k-points, bands at 4 k-points): 9 s on 16 vCPUs (AMD EPYC).", "Our DFT code, r²SCAN DFPT Γ-point phonons, permittivity and Born charges with their ground state (32 atoms, 3×3×3 k-mesh, further k-points of its own for the field's response): 60 s on 16 vCPUs (AMD EPYC).", "pydefect, finite-size charge corrections, 201 runs: 1 to 3 s each on 4 vCPUs, summing to 7.3 min.", "Its runs, timed or not, include those on the perfect crystal, and any on an element, but not those behind its hull of competing phases."]}}